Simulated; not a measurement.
{"formula": "Sr2ScZn3Sn4", "space_group": "P-4m2", "property": "relaxed structure and formation energy", "method": {"name": "r²SCAN", "program": "dft", "known_error": "On alloys and other crystals with few anions or none in our tests, it missed measured formation enthalpies by 0.05 eV per atom and volumes by 1.5% on average. Its competing phases and elements may have used any of our builds. Put on one zero, their energies agreed within 0.13 meV per atom in nine of ten, but about one magnetic run in fifty ended in another state."}, "notes": ["A learned potential took the relaxation's first steps, and DFT finished it. No distortion of lower symmetry was looked for, except any that an order of spins or orbitals brings, so the crystal may be unstable against one.", "The values with spin–orbit coupling rest on a further run, with no atom moved. All the others leave it out.", "The hull is built from a list of measured and predicted phases of these elements, in the same method. Most of those were relaxed by a learned potential and then loosely by DFT, which in a few left the potential's cell as it was.", "In our tests the cohesive energies of 22 transition metals missed by 0.4 eV per atom on average, and a compound carries its elements' errors in proportion.", "The states at the Fermi level are averaged over about 0.1 eV.", "A label such as Zn1 counts that element's sites, in the structure's order.", "Our list of phases has no other structure of this formula, so none was compared.", "r²SCAN puts grey tin, the reference for Sn, about 0.1 eV per atom too far below white tin, the metal (against the real difference in Mehl et al., arXiv:2010.07168). So a metal's formation energy can be about 0.1 eV too high for each Sn atom, as our fit to measured intermetallics also finds, with a wide scatter. That changes its energy above the hull only where elemental Sn is a competing phase."], "values": {"formation_energy_eV_per_atom": -0.48, "energy_above_hull_meV_per_atom": 50, "cohesive_energy_eV_per_atom": 2.99, "band_gap_eV": 0.0, "states_at_fermi_level_per_eV_per_atom": 0.36, "unenhanced_sommerfeld_coefficient_mJ_per_K2_per_mol_of_atoms": 0.84, "density_g_per_cm3": 5.79, "volume_Å3_per_atom": 25.56, "magnetic_order": "none", "formation_energy_with_spin_orbit_eV_per_atom": -0.48, "band_gap_with_spin_orbit_eV": 0.0, "states_at_fermi_level_with_spin_orbit_per_eV_per_atom": 0.36, "dimensions_of_bonding": 3, "is_polar": false, "nearest_neighbours_Å": {"Zn–Sn": 2.66, "Sc–Sn": 2.87, "Sr–Zn": 3.54}, "neighbours": {"Sr": "6 Zn (4 at 3.54 and 2 at 3.87 Å), 8 Sn (4 at 3.60 and 4 at 3.61 Å) and 2 Sc at 3.87 Å", "Sc": "4 Sn at 2.87 Å, 4 Zn at 3.31 Å and 4 Sr at 3.87 Å", "Zn1": "4 Sn at 2.87 Å, 4 Sc at 3.31 Å and 4 Sr at 3.87 Å", "Zn2": "5 Sn (1 at 2.66 and 4 at 2.78 Å) and 4 Sr at 3.54 Å", "Sn1 and Sn2": "4 Zn at 2.78 Å, 4 Sn at 3.31 Å and 4 Sr at 3.60 Å [distorted cuboctahedron]", "Sn3": "3 Zn (1 at 2.66 and 2 at 2.87 Å), 2 Sc at 2.87 Å and 4 Sr at 3.61 Å"}, "lowest_mixture_of_other_formulas": [{"formula": "SrSn2", "space_group": "P6_3mc", "share_of_atoms": 0.328, "formation_energy_eV_per_atom": -0.604, "structure_is_by_analogy": true}, {"formula": "ScZnSn", "space_group": "P6_3/mmc", "share_of_atoms": 0.3, "formation_energy_eV_per_atom": -0.508, "structure_is_by_analogy": true}, {"formula": "SrZnSn", "space_group": "P6_3/mmc", "share_of_atoms": 0.244, "formation_energy_eV_per_atom": -0.62, "structure_is_from": "the Materials Project"}, {"formula": "Sr4Zn51", "space_group": "R-3", "share_of_atoms": 0.128, "formation_energy_eV_per_atom": -0.219, "structure_is_from": "the Materials Project"}], "energy_above_that_mixture_meV_per_atom": 50}, "structure": {"cell": {"a": 4.687, "c": 11.634}, "sites": [["Sr", "2g", 0, 0.5, 0.2651], ["Sc", "1a", 0, 0, 0], ["Zn", "1b", 0.5, 0.5, 0], ["Zn", "2g", 0, 0.5, 0.6292], ["Sn", "1c", 0.5, 0.5, 0.5], ["Sn", "1d", 0, 0, 0.5], ["Sn", "2g", 0, 0.5, 0.8578]], "relaxed_in": "r²SCAN", "before_relaxation": {"source": "a calculated one from the Alexandria database", "space_group": "P-4m2", "cell": {"a": 4.697, "c": 11.822}, "sites": [["Sr", "2g", 0, 0.5, 0.2608], ["Sc", "1a", 0, 0, 0], ["Zn", "1b", 0.5, 0.5, 0], ["Zn", "2g", 0, 0.5, 0.6321], ["Sn", "1c", 0.5, 0.5, 0.5], ["Sn", "1d", 0, 0, 0.5], ["Sn", "2g", 0, 0.5, 0.8585]]}}, "notes_on_the_results": {"notes": ["The formation energy is relative to fcc Sr (ferromagnetic in r²SCAN, unlike the real metal; the moments lower that metal by about 8 meV per Sr atom), hcp Sc (ferromagnetic in r²SCAN, unlike the real metal; the moments lower that metal by about 40 meV per Sc atom), hcp Zn and grey Sn.", "No lower state came from starting with parallel or opposed spins. The first, coarse run had moments, which died in the relaxation."]}, "run_times": {"relaxation_and_ground_state": ["The learned potential PET-MAD, first guess at the structure, which DFT may not use (10 atoms): 10 s on 4 vCPUs (Intel Xeon).", "r²SCAN single point, 6 runs (10 atoms): from 14 s (128 k-points, light settings) to 32 s (384 k-points) on 4 vCPUs (AMD EPYC), summing to 2.4 min.", "r²SCAN single point, 3 runs (20 atoms, 64 k-points, spin-polarised, light settings): 13 to 22 s each on 16 vCPUs (AMD EPYC), summing to 51 s.", "r²SCAN relaxation, 2 runs (10 atoms, 144 k-points, spin-polarised, 5 steps): 22 s each on 16 vCPUs (AMD EPYC).", "r²SCAN single point with band energies (10 atoms, 196 k-points, bands at 101 k-points): 15 s on 16 vCPUs (AMD EPYC).", "r²SCAN single point with density of states (10 atoms, 72 k-points, 576-point k-mesh for the density of states): 18 s on 4 vCPUs (AMD EPYC).", "r²SCAN+SOC single point with density of states (10 atoms, 72 k-points, 576-point k-mesh for the density of states): 33 s on 16 vCPUs (AMD EPYC).", "Together these used 50 vCPU-minutes."]}}